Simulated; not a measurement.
{"formula": "C8H10F3N3O4", "space_group": "P1", "property": "band gap", "method": {"name": "HSE06, without phonons or spin–orbit coupling, but for the values that name the coupling", "program": "dft", "known_error": "In our tests on crystals of molecules or rare-gas atoms, HSE06's gap was 2 to 4.6 eV narrower than our G₀W₀'s and 3.8 narrower than one measured band gap, though 0.3 above one edge of absorption."}, "notes": ["Coordinates of k are in the reciprocal axes of the conventional cell."], "caution": "The crystal's structure or ground state is in some doubt; see the notes after the results.", "values": {"band_gap_eV": 5.7, "gap_type": "indirect, but nearly direct", "valence_top_at": "zone-boundary point k = (0, 0.5, −0.5)", "conduction_bottom_at": "zone-boundary point k = (0, 0, 0.5)", "least_direct_gap_eV": 5.71, "least_direct_gap_at": "zone-boundary point k = (0, 0, 0.5)", "band_gap_with_spin_orbit_eV": 5.7}, "structure": {"cell": {"a": 4.995, "b": 8.628, "c": 12.435, "alpha": 96.27, "beta": 102.27, "gamma": 101.14}, "sites": [["C", "1a", 0, 0, 0], ["C", "1a", 0.0533, 0.0788, 0.3474], ["C", "1a", 0.0097, 0.8122, 0.1085], ["C", "1a", 0.1041, 0.1471, 0.9558], ["C", "1a", 0.2358, 0.2936, 0.0464], ["C", "1a", 0.3667, 0.4331, 0.9951], ["C", "1a", 0.5241, 0.9465, 0.6792], ["C", "1a", 0.6001, 0.4511, 0.6744], ["C", "1a", 0.7432, 0.0493, 0.6281], ["C", "1a", 0.7609, 0.4728, 0.4901], ["C", "1a", 0.7688, 0.5158, 0.6099], ["C", "1a", 0.7565, 0.0289, 0.267], ["C", "1a", 0.7886, 0.6146, 0.4263], ["C", "1a", 0.741, 0.899, 0.9741], ["C", "1a", 0.8116, 0.5579, 0.3071], ["C", "1a", 0.9417, 0.6371, 0.7837], ["H", "1a", 0.0778, 0.7128, 0.8571], ["H", "1a", 0.1514, 0.7053, 0.6602], ["H", "1a", 0.1104, 0.433, 0.1691], ["H", "1a", 0.0839, 0.7415, 0.17], ["H", "1a", 0.2626, 0.1294, 0.9097], ["H", "1a", 0.3688, 0.9964, 0.125], ["H", "1a", 0.403, 0.2685, 0.1097], ["H", "1a", 0.3565, 0.6147, 0.3778], ["H", "1a", 0.4169, 0.3541, 0.6533], ["H", "1a", 0.5278, 0.7328, 0.5012], ["H", "1a", 0.5663, 0.3849, 0.4502], ["H", "1a", 0.5762, 0.7878, 0.3793], ["H", "1a", 0.5554, 0.9016, 0.9123], ["H", "1a", 0.5829, 0.6925, 0.0393], ["H", "1a", 0.6479, 0.4949, 0.8534], ["H", "1a", 0.9335, 0.4151, 0.482], ["H", "1a", 0.8689, 0.3745, 0.0479], ["H", "1a", 0.979, 0.7046, 0.4681], ["H", "1a", 0.9283, 0.2468, 0.1379], ["H", "1a", 0.9268, 0.1706, 0.8964], ["O", "1a", 0.045, 0.5238, 0.302], ["O", "1a", 0.2662, 0.5547, 0.9947], ["O", "1a", 0.4232, 0.8069, 0.6249], ["O", "1a", 0.4673, 1.0106, 0.7621], ["O", "1a", 0.5727, 0.412, 0.9552], ["O", "1a", 0.5915, 0.9154, 0.2869], ["O", "1a", 0.6079, 0.5481, 0.228], ["O", "1a", 0.7086, 0.1081, 0.189], ["N", "1a", 0.0253, 0.3399, 0.1032], ["N", "1a", 0.1628, 0.942, 0.0836], ["N", "1a", 0.5479, 0.6916, 0.4225], ["N", "1a", 0.7127, 0.5281, 0.7819], ["N", "1a", 0.7532, 0.7847, 0.0424], ["N", "1a", 0.9803, 0.6325, 0.6809], ["F", "1a", 0.1368, 0.9504, 0.3821], ["F", "1a", 0.2477, 0.1556, 0.3002], ["F", "1a", 0.6074, 0.1135, 0.5443], ["F", "1a", 0.92, 0.1703, 0.7011], ["F", "1a", 0.901, 0.9609, 0.5846], ["F", "1a", 1.0531, 0.1788, 0.4386]], "relaxed_in": "r²SCAN+rVV10", "starting_structure": "a measured one from the Crystallography Open Database"}, "ground_state": {"method": "r²SCAN+rVV10", "program": "dft", "energy_above_hull_meV_per_atom": 197, "band_gap_eV": 4.42, "magnetic_order": "none"}, "notes_on_the_results": {"notes": ["Spin–orbit coupling doesn't change the gap in r²SCAN on this structure, and so is taken not to change HSE06's.", "The remaining notes are on the crystal's structure and ground state.", "The crystal's relaxation moved far from the starting structure.", "Its volume ends 6% smaller than in the measured structure from which it began. The calculation leaves out thermal and zero-point expansion."]}, "run_times": {"this_property": ["HSE06 single point with band energies (56 atoms, 12 k-points, bands at 5 k-points): 47 s on 16 vCPUs (AMD EPYC).", "r²SCAN single point, 2 runs (56 atoms): 12 s (24 k-points) and 34 s (96 k-points) on 16 vCPUs (AMD EPYC).", "r²SCAN single point with band energies, 2 runs (56 atoms, 24 k-points): 24 s (bands at 37 k-points) and 50 s (bands at 88 k-points) on 16 vCPUs (AMD EPYC).", "r²SCAN+SOC single point with band energies (56 atoms, 24 k-points, with a search for the band edges over many further k-points): 2.4 min on 16 vCPUs (AMD EPYC).", "Together these used 83 vCPU-minutes.", "Of these, the runs added for a study of the band edges with spin–orbit coupling (methods run: r²SCAN, r²SCAN+SOC) used 71 vCPU-minutes.", "A calculation may also rest on runs that weren't added for it."]}}